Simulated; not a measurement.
{"series": "A free film of tetragonal (P4₂/nmc) ZrO2 with (101) faces, 2 layers of cations thick, bare", "what_changes": "the strain", "about": "These values are gathered from the members' own records, and the series may have further members that aren't given here. A pair of members is compared in the methods that have both. The methods disagree on it if two put it in opposite orders, each by more than any stated margin, and it's otherwise too close to tell if one is within that margin. Signs are counted likewise. A percentage is null where the mean size is within the margin. Agreement between methods doesn't show that they're right.", "quantities": [{"quantity": "the film's energy over the compound's usual crystal, in meV per cation", "methods_and_checks": ["Single points, in VASP unless another code is named, on r²SCAN+rVV10 structures that the learned potential PET-MAD searched, at 0 K with static nuclei. One-shot HSE06 is HSE06's energy and levels on r²SCAN+rVV10's orbitals, without self-consistency. r²SCAN+rVV10's bare surface energies, as means over Wulff shapes, against 17 measured on oxides, nearly all by calorimetry on powders: 28% off on average (our mark is 25%), and 7 are too large in size; the changes between them are 79% off (mark 50%), and 37 of 49 go the right way. This missed our marks. The measurements disagree too: monoclinic ZrO2 has 3.45 J/m² by its heat of solution (Radha et al., 2009), and 1.93 by that of adsorbing water (Drazin and Castro, 2015). r²SCAN+rVV10's shifts of the outer atoms, against 18 from diffraction on TiO2, Al2O3, MgO and ZnO: 64% off on average (our mark is 40%), and 12 are too large in size; 16 of 18 have the right sign. This missed our marks. A search with twice the effort, from another seed, found a lower form, by over 0.02 J/m², in 0 of 40 bare films that keep their phase. The largest gain was 0.00 J/m², or 0% of their mean surface energy. The records give the forms so found, but a film with no such start may have missed as much."], "members": [{"member": "at its crystal's own lattice", "r²SCAN+rVV10": 1049.6, "r²SCAN": 918.2, "PBEsol": 887.1, "LDA": 1021.7, "one-shot HSE06": 882.1, "HSE06": 879.7}, {"member": "with its lattice free", "note": "It has left its phase, as it was cut.", "r²SCAN+rVV10": 804.3, "r²SCAN": 694.7, "PBEsol": 633.0, "LDA": 708.1, "one-shot HSE06": 625.0, "HSE06": 623.0}], "agreement": {"margin": 7.0, "all methods": {"on_each_member's_sign": {"agree": 2, "disagree": 0}, "on_each_pair's_order": {"agree": 1, "disagree": 0}}, "r²SCAN against r²SCAN+rVV10": {"on_each_member's_sign": {"agree": 2, "disagree": 0}, "on_each_pair's_order": {"agree": 1, "disagree": 0}, "mean_difference": -120.0, "mean_absolute_difference_as_percent_of_the_mean_size": 13.0, "mean_absolute_difference_in_changes_between_members_as_percent_of_their_mean_size": 8.9}, "PBEsol against r²SCAN+rVV10": {"on_each_member's_sign": {"agree": 2, "disagree": 0}, "on_each_pair's_order": {"agree": 1, "disagree": 0}, "mean_difference": -167.0, "mean_absolute_difference_as_percent_of_the_mean_size": 18.0, "mean_absolute_difference_in_changes_between_members_as_percent_of_their_mean_size": 3.6}, "LDA against r²SCAN+rVV10": {"on_each_member's_sign": {"agree": 2, "disagree": 0}, "on_each_pair's_order": {"agree": 1, "disagree": 0}, "mean_difference": -62.0, "mean_absolute_difference_as_percent_of_the_mean_size": 6.7, "mean_absolute_difference_in_changes_between_members_as_percent_of_their_mean_size": 27.8}, "one-shot HSE06 against r²SCAN+rVV10": {"on_each_member's_sign": {"agree": 2, "disagree": 0}, "on_each_pair's_order": {"agree": 1, "disagree": 0}, "mean_difference": -173.0, "mean_absolute_difference_as_percent_of_the_mean_size": 18.7, "mean_absolute_difference_in_changes_between_members_as_percent_of_their_mean_size": 4.8}, "HSE06 against r²SCAN+rVV10": {"on_each_member's_sign": {"agree": 2, "disagree": 0}, "on_each_pair's_order": {"agree": 1, "disagree": 0}, "mean_difference": -176.0, "mean_absolute_difference_as_percent_of_the_mean_size": 18.9, "mean_absolute_difference_in_changes_between_members_as_percent_of_their_mean_size": 4.6}}}, {"quantity": "the film's gap, in eV", "methods_and_checks": ["Single points, in VASP unless another code is named, on r²SCAN+rVV10 structures that the learned potential PET-MAD searched, at 0 K with static nuclei. One-shot HSE06 is HSE06's energy and levels on r²SCAN+rVV10's orbitals, without self-consistency. The crystals' ionisation energies in HSE06, one-shot or self-consistent, against 9 from photoemission on oxides and GaN: 7% off on average (our mark is 10%), and 3 are too large in size; the changes between them are 71% off (mark 50%), and 24 of 27 go the right way. This missed our marks. A search with twice the effort, from another seed, found a lower form, by over 0.02 J/m², in 0 of 40 bare films that keep their phase. The largest gain was 0.00 J/m², or 0% of their mean surface energy. The records give the forms so found, but a film with no such start may have missed as much. One-shot gaps are wider than self-consistent ones by 10% in TiO2, 32% in CeO2, and within 5% of them in our other compounds that had both."], "members": [{"member": "at its crystal's own lattice", "r²SCAN+rVV10": 4.34, "one-shot HSE06": 5.58, "HSE06": 5.46}, {"member": "with its lattice free", "note": "It has left its phase, as it was cut.", "r²SCAN+rVV10": 4.59, "one-shot HSE06": 5.8, "HSE06": 5.71}], "agreement": {"margin": 0.05, "all methods": {"on_each_member's_sign": {"agree": 2, "disagree": 0}, "on_each_pair's_order": {"agree": 1, "disagree": 0}}, "one-shot HSE06 against r²SCAN+rVV10": {"on_each_member's_sign": {"agree": 2, "disagree": 0}, "on_each_pair's_order": {"agree": 1, "disagree": 0}, "mean_difference": 1.23, "mean_absolute_difference_as_percent_of_the_mean_size": 27.4, "mean_absolute_difference_in_changes_between_members_as_percent_of_their_mean_size": 12.0}, "HSE06 against r²SCAN+rVV10": {"on_each_member's_sign": {"agree": 2, "disagree": 0}, "on_each_pair's_order": {"agree": 1, "disagree": 0}, "mean_difference": 1.12, "mean_absolute_difference_as_percent_of_the_mean_size": 25.1, "mean_absolute_difference_in_changes_between_members_as_percent_of_their_mean_size": 0.0}}}]}